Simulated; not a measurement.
{"formula": "Sr2Ca3Zn2", "space_group": "C2/m", "property": "plasma frequency and Fermi velocity", "method": {"name": "r²SCAN", "program": "The DFT code and BoltzTraP2 26.3.1", "known_error": "In our tests on 28 metals, its plasma frequencies missed the measured ones by 13% in the median and were mostly too high, most of all in the magnets Fe and FeSn, at 1.7 and 2.6 times the measured."}, "notes": ["BoltzTraP2 interpolated the bands from 1667 irreducible k-points. The sums over the Fermi surface are at 300 K, without spin–orbit coupling. The plasma frequency is Drude's, unscreened. All electrons are taken to have one mean free path λ, which isn't calculated. Correlations that make electrons heavier are left out.", "These are the figures of the magnetic order that is given, and can change much with that order.", "The remaining notes are on the crystal's structure and ground state.", "r²SCAN can give a metal moments that are too large, or that the real one lacks, and can choose the wrong order."], "values": {"plasma_frequency_eV": 2.72, "rms_fermi_velocity_1e5_m_per_s": 3.82, "resistivity_times_mean_free_path_1e-16_ohm_m2": 28.6, "lowest_plasma_frequency_eV": 1.86, "highest_plasma_frequency_eV": 3.26, "resistivity_times_mean_free_path_along_best_axis_1e-16_ohm_m2": 21.0, "resistivity_times_mean_free_path_along_worst_axis_1e-16_ohm_m2": 53.5, "spin_polarisation_of_current_percent": -6}, "structure": {"cell": {"a": 13.312, "b": 4.32, "c": 9.837, "beta": 115.29}, "sites": [["Sr", "4i", 0.3416, 0, 0.1963], ["Ca", "2a", 0, 0, 0], ["Ca", "4i", 0.1255, 0, 0.4338], ["Zn", "4i", 0.3381, 0, 0.7751]], "relaxed_in": "r²SCAN", "starting_structure": "a calculated one from the Alexandria database"}, "ground_state": {"method": "r²SCAN", "program": "dft", "energy_above_hull_meV_per_atom": 31, "magnetic_order": "ferromagnetic", "kind_of_order_is_decided_in_this_method": false}, "notes_on_the_results": {"notes": ["The plasma frequency is 3.26 eV along b, 2.83 at 13° from the normal to the bc plane and 1.86 at 13° from c, with a root mean square of 2.72.", "The resistivity times λ is 21.0 × 10⁻¹⁶ Ω m² along b, 25.8 at 15° from the normal to the bc plane and 53.5 at 15° from c, with a harmonic mean of 28.6.", "The mean plasma frequency is 1.86 eV for the majority spin and 1.98 eV for the minority spin, which add in squares. In these sums the two spins have 0.27 and 0.44 states per eV and atom, with root-mean-square velocities of 4.28 and 3.51 × 10⁵ m/s. With one relaxation time, the current's spin polarisation is 6%, in favour of the minority spin."]}, "run_times": {"this_property": ["r²SCAN single point with band energies, 8 runs (7 atoms, 400 k-points, spin-polarised): from 28 s (bands at 221 k-points) to 81 s (bands at 320 k-points) on 16 vCPUs (AMD EPYC), summing to 6.5 min.", "BoltzTraP2, band interpolation and Boltzmann transport, 4 runs (7 atoms, 12 bands): from 5 s (85 irreducible k-points) to 17 s (1,667 irreducible k-points) on 4 vCPUs (AMD EPYC), summing to 33 s.", "Together these used 1.8 vCPU-hours."]}}